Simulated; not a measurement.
{"formula": "Cd2SeS", "space_group": "P-4m2", "property": "point defect", "of": {"defect": "Fe on Cd's site"}, "method": {"name": "HSE06 supercell at one k-point, with the atoms held where r²SCAN+rVV10 left them after a search in PBEsol, and corrected for its size", "program": "VASP 6.6.1, with our DFT code for the band gap and the permittivities, and pydefect 0.10.1 for the correction", "known_error": "Twelve levels of V to Ni in five semiconductors, none an oxide or halide, lay 0.2 eV too near the valence band on average and up to 0.75."}, "notes": ["Charges from +4 to −2 were calculated, in a supercell of 48 atoms whose images lie 11.2 Å apart. There, at one mean-value k-point, away from Γ, VASP relaxed 35 defect structures with PBEsol, and then, with r²SCAN+rVV10, the best at each charge that the defect held. A relaxation stops, often at its first step in the second functional, once it is predicted to gain under 4 meV more in the first or 8 meV in the second, and that gain is counted. One that runs out of steps may have up to 50 meV left. The size correction (after Kumagai and Oba) uses a static permittivity of 9.4.", "VASP then ran HSE06 on four of the defect's structures and on the perfect cell, with the atoms held. Those are the states that were stable in r²SCAN or might become so, with any other spin that lay lowest in PBEsol but that neither of the two could hold, and the hybrid hasn't tested any other charge. The valence-band top is the perfect cell's highest level, moved by r²SCAN's step from its k-point to the true top, and the gap of 1.8 eV is HSE06's by our DFT code.", "Where Fe has a partly filled d or f shell, its levels are less sure, since its structures and spins come from semilocal functionals, and a hybrid too can misplace such a shell.", "An electron that might trap itself beside it wasn't sought. Only the nearest neighbours are listed, so longer bonds may be left out.", "The remaining notes are on the crystal's structure and ground state.", "The gap in r²SCAN+rVV10 is typically 20 to 30% too narrow, by our tests."], "values": {"host_band_gap_eV": 1.76, "stable_charges": [1, 0], "transition_levels": [{"charges": "+1/0", "above_valence_band_eV": 0.49, "below_conduction_band_eV": 1.27}]}, "structure": {"cell": {"a": 4.226, "c": 5.973}, "sites": [["Cd", "2g", 0, 0.5, 0.2621], ["Se", "1a", 0, 0, 0], ["S", "1c", 0.5, 0.5, 0.5]], "relaxed_in": "r²SCAN+rVV10", "starting_structure": "a calculated one from the Open Quantum Materials Database"}, "ground_state": {"method": "r²SCAN+rVV10", "program": "our DFT code", "energy_above_hull_meV_per_atom": 7, "magnetic_order": "none"}, "notes_on_the_results": {"notes": ["As the Fermi level rises through the gap, the defect's charge goes from +1 to 0. (+1/0) lies 0.49 eV above the valence-band top and 1.27 eV below the conduction-band bottom. No negative state was found to be stable in the gap.", "Counting from the valence-band top, the study from r²SCAN+rVV10's energies, in the same gap, has (+1/0) at 0.94 eV.", "At a charge of 0, with four unpaired electrons and 96% of the atoms' spin on one Fe, it has 2 S at 2.35 Å and 2 Se at 2.48 Å, where Cd had 2 S at 2.55 Å and 2 Se at 2.63 Å. At a charge of +1, with five unpaired electrons and 86% of the atoms' spin on one Fe, it has 2 S at 2.29 Å and 2 Se at 2.41 Å, where Cd had 2 S at 2.55 Å and 2 Se at 2.63 Å.", "In HSE06 some of the charge is in a band at a charge of +2 and −2, so those are left out."]}, "run_times": {"this_property": ["Our DFT code, r²SCAN single point, 2 runs (4 atoms): 4 s (96 k-points) and 8 s (392 k-points) on 4 vCPUs (AMD EPYC).", "Our DFT code, r²SCAN single point with band energies, 2 runs (4 atoms, 96 k-points): 6 s (bands at 3 k-points) and 7 s (bands at 78 k-points) on 4 vCPUs (AMD EPYC).", "Our DFT code, HSE06 single point with band energies (4 atoms, 245 k-points, bands at 1 k-point): 75 s on 16 vCPUs (Intel Xeon).", "Our DFT code, r²SCAN single point with band energies (4 atoms, 245 k-points, bands at 4 k-points): 10 s on 4 vCPUs (Intel Xeon).", "Our DFT code, r²SCAN DFPT Γ-point phonons, permittivity and Born charges with their ground state (4 atoms, 216 k-points, 1,000-point k-mesh for the density and further k-points of its own for the field's response): 3.3 min on 4 vCPUs (Intel Xeon).", "pydefect, finite-size charge corrections, 44 runs: 2 to 4 s each on 4 vCPUs, summing to 99 s.", "Its runs, timed or not, include those on the perfect crystal, and the semilocal search for the defect's structures."]}}